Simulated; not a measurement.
{"formula": "CsBa(CO3)2", "space_group": "C2/c", "property": "plasma frequency and Fermi velocity", "method": {"name": "r²SCAN", "program": "The DFT code and BoltzTraP2 26.3.1", "known_error": "In our tests on 28 metals, its plasma frequencies missed the measured ones by 13% in the median and were mostly too high, most of all in the magnets Fe and FeSn, at 1.7 and 2.6 times the measured."}, "notes": ["BoltzTraP2 interpolated the bands from 446 irreducible k-points. The sums over the Fermi surface are at 300 K, without spin–orbit coupling. The plasma frequency is Drude's, unscreened. All electrons are taken to have one mean free path λ, which isn't calculated. Correlations that make electrons heavier are left out.", "These are the figures of the magnetic order that is given, and can change much with that order.", "The remaining notes are on the crystal's structure and ground state.", "r²SCAN can give a metal moments that are too large, or that the real one lacks, and can choose the wrong order."], "caution": "The crystal's structure or ground state is in some doubt; see the notes after the results.", "structure": {"cell": {"a": 9.608, "b": 10.697, "c": 7.842, "beta": 113.45}, "sites": [["Cs", "4e", 0, 0.1306, 0.25], ["Ba", "4e", 0, 0.6123, 0.25], ["C", "8f", 0.233, 0.3863, 0.2625], ["O", "8f", 0.1033, 0.3871, 0.1243], ["O", "8f", 0.1818, 0.2095, 0.7056], ["O", "8f", 0.2266, 0.0182, 0.6315]], "relaxed_in": "r²SCAN", "starting_structure": "a calculated one from the Alexandria database"}, "values": {"plasma_frequency_eV": 0.58, "rms_fermi_velocity_1e5_m_per_s": 0.63, "resistivity_times_mean_free_path_1e-16_ohm_m2": 102, "lowest_plasma_frequency_eV": 0.44, "highest_plasma_frequency_eV": 0.66, "resistivity_times_mean_free_path_along_best_axis_1e-16_ohm_m2": 76.5, "resistivity_times_mean_free_path_along_worst_axis_1e-16_ohm_m2": 181, "spin_polarisation_of_current_percent": -100}, "ground_state": {"method": "r²SCAN", "program": "dft", "energy_above_hull_meV_per_atom": 68, "magnetic_order": "ferromagnetic", "kind_of_order_is_decided_in_this_method": false}, "notes_on_the_results": {"notes": ["The plasma frequency is 0.66 eV along b, 0.61 at 5° from the normal to the bc plane and 0.44 at 5° from c, with a root mean square of 0.58.", "The resistivity times λ is 76.5 × 10⁻¹⁶ Ω m² along b, 92.1 at 6° from the normal to the bc plane and 181 at 6° from c, with a harmonic mean of 102.", "The mean plasma frequency is 0.00 eV for the majority spin and 0.58 eV for the minority spin, which add in squares. In these sums the two spins have 0.00 and 0.60 states per eV and atom. With one relaxation time, the current's spin polarisation is 100%, in favour of the minority spin.", "The remaining notes are on the crystal's structure and ground state.", "The crystal's carriers and moments are those of holes in its anions' p bands. A functional without exact exchange spreads such holes too far, and so can a hybrid on the same symmetric structure. A real crystal would probably trap them, on single anions or in bonds between two, and not be a magnetic metal."]}, "run_times": {"this_property": ["r²SCAN single point with band energies, 5 runs (20 atoms, 245 k-points, spin-polarised): from 22 s (bands at 72 k-points) to 1.8 min (bands at 320 k-points) on 16 vCPUs, summing to 6.5 min.", "BoltzTraP2, band interpolation and Boltzmann transport, 3 runs (20 atoms, 4 bands): from 2 s (72 irreducible k-points) to 3 s (446 irreducible k-points) on 4 vCPUs (AMD EPYC), summing to 7 s.", "Together these used 1.7 vCPU-hours."]}}